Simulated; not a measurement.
{"step": "Ir(MeCp)(chd)* → Ir(cyclo[C(CH2)CHCHCHCH])(chd)* + H*", "abbreviations": {"MeCp": "methylcyclopentadienyl, C6H7", "chd": "1,3-cyclohexadiene, C6H8"}, "face": "Ir(211)", "about": "Part of a network of reactions for the thermal atomic layer deposition of Ir on itself. The slab was cut from the crystal at rev-vdW-DF2's lattice (a = 3.859 Å), and is 8.5 Å thick, with its lowest 50% of atoms held. It has (111) terraces three atoms wide, between (100) steps. In rev-vdW-DF2's tests of this slab with Cl, CO and an adatom, a finer k-mesh than the energies' moved an energy of adsorption by up to 0.008 eV (0.4%), a wider cell (where the site was the same) by 0.009 eV (0.5%), and more held layers by 0.02 eV (1.2%), where the percentages are of those energies' mean size.", "method": "Plane-wave PAW DFT in our DFT code. rev-vdW-DF2 made the structures and vibrations, from starts that learned potentials proposed, and r²SCAN+rVV10, optB88-vdW and RPBE are single points on those structures. optB88-vdW is close kin to rev-vdW-DF2, so their agreement shows little, and RPBE has no dispersion, so it binds large fragments too weakly. A star marks what is adsorbed. Each fragment is alone in its cell on a clean face, where a film that grows is crowded and rough. Energies are electronic, with no zero-point energy unless they say so. The slab is Ir120, with its lowest 60 atoms held, in a cell of 1.82 nm² by 27.5 Å, with a dipole correction. Its k-mesh is 2×2 shifted for structures and 2×2 shifted for energies, which are extrapolated from a Gaussian smearing of 0.2 eV. Each energy had a search for lower electronic states. rev-vdW-DF2's also tested for a magnet, and the other methods have spin only where it found one. Wavenumbers are with the slab held still, so by the reduced mass the stretch of a bond to one of its atoms is too low, by up to about half where that atom is much the lighter. Reactants and products are each at their lowest found, and apart, from runs that aren't among those timed here. For a metal complex that any cycle doses, a whole silane, H2, O2, O3 and N2O, that is only among the forms in which it lands from the gas. Free molecules and solids were relaxed in rev-vdW-DF2 too, in cells and meshes of their own, and each method has one cutoff for them and the slab. Atoms count as bonded within 1.22 times the sum of their covalent radii plus 0.1 Å, and hollows of different stacking aren't told apart.", "search": "The learned potential PET-MAD began 18 scans and 40 guesses with the bonds half made, and refined the lowest, which it also tried at 24 other places. Another learned potential climbed from 32 copies of the lowest tops. DFT tried 2 of the lowest paths, and a lower one may exist. Moves between sites and conformers are taken to be faster than the step. One calculator jumped between all these structures, which is the likely cause of any warning on its trajectory's energy.", "known_errors": ["Against 15 barriers of small molecules on Ru, Rh, Ir and NiAl, derived from measurements (three are those of functionals that match molecular beams, one of them RPBE), the mean absolute error was 0.41 eV (46% of the mean size) in rev-vdW-DF2, 0.50 (55%) in r²SCAN+rVV10, 0.35 (39%) in optB88-vdW and 0.16 (18%) in RPBE. On average rev-vdW-DF2 put the 7 from the gas 0.56 eV (77%) too low, the 5 splittings on the surface 0.29 eV (31%) too low and the 3 recombinations 0.28 eV (22%) too high. In rev-vdW-DF2, 29 differences between them of over 0.2 eV (0.87 on average) were 58% off, and 86% had the right sign. So rev-vdW-DF2 missed our pass mark (0.2 eV and 25%, with differences under 50% off and 85% right in sign). RPBE met it. Trends between faces are barely tested. No measured case had a halogen, a precursor or a large ligand, or was on Mo or a silicide.", "In all 26 whole reactions that were checked against tabulated enthalpies (of metal halides, carbonyls and RuO₄), all four methods put the way from the gaseous precursor to the film too far uphill, by a mean 1.6 to 1.9 eV a molecule (47% to 57% of the mean size). Their spread doesn't show this error, and how it's shared among the steps is unknown.", "A random 162 steps were searched again on PET-MAD alone, about three times as hard and from another seed. In rev-vdW-DF2 its top was over 0.1 eV lower (about 14% of a typical barrier) in 24, and that much higher in 11. Only 10 of the lower ones were converged saddles that lead to the products, and those were at most 0.5 eV lower.", "As a test of the program alone, VASP made r²SCAN+rVV10 single points on the same structures for 1099 steps of smaller fragments without spin. Its barriers differed from our DFT code's by a mean 0.004 eV (0.6% of their mean size), and by at most 0.03."], "outcome": "The top is a saddle that was converged on DFT's forces, with a negative curvature along its mode. DFT relaxations from its two sides gave the structures before and after it. Those could stop at 0.05 eV/Å, so either may be a shelf and no true minimum.", "top_above_the_reactants_eV": {"rev-vdW-DF2": 1.42, "r²SCAN+rVV10": 1.45, "optB88-vdW": 1.57, "RPBE": 1.5, "range": "0.15 eV, 10% of their mean size (0.15 eV without RPBE)"}, "top_above_the_free_molecule_eV": {"rev-vdW-DF2": -3.49, "r²SCAN+rVV10": -4.14, "optB88-vdW": -3.21, "RPBE": -0.45, "range": "3.69 eV, 131% of their mean size (0.93 eV without RPBE)", "signs": "agree"}, "reaction_energy_eV": {"rev-vdW-DF2": -1.13, "r²SCAN+rVV10": -1.37, "optB88-vdW": -1.0, "RPBE": -0.93, "range": "0.44 eV, 40% of their mean size (0.37 eV without RPBE)", "signs": "agree"}, "rates": {"about": "By transition-state theory, at kT/h over the highest in free energy of the top and the two sides, with no tunnelling, diffusion or count of equivalent paths. Where two fragments meet, a constant is per site, and is to be multiplied by both coverages. The adsorbate's atoms vibrate harmonically on a rigid slab, with imaginary modes and those under 50 cm⁻¹ raised to that, which understates the entropy of what is loosely bound.", "°C": [200, 300, 400], "forward": {"rev-vdW-DF2_zero_point_change_to_the_top_eV": -0.17, "rev-vdW-DF2_prefactor_over_the_top_at_300_°C_per_s": "1.0e+13", "log10_rate_constant_per_s": {"rev-vdW-DF2": [-0.3, 2.1, 3.7], "r²SCAN+rVV10": [-0.6, 1.8, 3.5], "optB88-vdW": [-1.9, 0.8, 2.6], "RPBE": [-1.2, 1.3, 3.1], "range": [1.6, 1.3, 1.1], "range_without_RPBE": [1.6, 1.3, 1.1]}}, "backward": {"rev-vdW-DF2_zero_point_change_to_the_top_eV": -0.05, "rev-vdW-DF2_prefactor_over_the_top_at_300_°C_per_s": "7.8e+13", "log10_rate_constant_per_s": {"rev-vdW-DF2": [-12.9, -8.1, -4.8], "r²SCAN+rVV10": [-15.7, -10.5, -6.8], "optB88-vdW": [-13.1, -8.3, -4.9], "RPBE": [-11.6, -7.1, -3.9], "range": [4.1, 3.4, 2.9], "range_without_RPBE": [2.8, 2.4, 2.0]}}, "from_the_gas": {"about": "Of an ideal gas that is trapped at every collision, and then either leaves or takes this step, on 15 sites a nm².", "collisions_per_site_and_s_at_10_Pa": [4300.0, 3900.0, 3600.0], "log10_chance_per_collision": {"rev-vdW-DF2": [0.0, 0.0, 0.0], "r²SCAN+rVV10": [0.0, 0.0, 0.0], "optB88-vdW": [0.0, 0.0, 0.0], "RPBE": [-0.2, -0.9, -1.6], "range": [0.2, 0.9, 1.6], "range_without_RPBE": [0.0, 0.0, 0.0]}}}, "in_rev-vdW-DF2": {"apart": {"Ir(MeCp)(chd)*": "Ir to 5 Ir; C to 1 Ir (×7)", "Ir(cyclo[C(CH2)CHCHCHCH])(chd)*": "Ir to 5 Ir; C to 1 Ir (×7); C to 2 Ir", "H*": "H to 2 Ir"}, "along_the_path": {"before": {"eV_against_the_top_on_the_structures_mesh": -0.47, "parting_C2–H3_Å": 1.11, "bonded": "Ir to 5 Ir; C to 1 Ir (×6); H to 1 Ir"}, "top": {"eV_against_the_top_on_the_structures_mesh": 0.0, "parting_C2–H3_Å": 1.48, "bonded": "Ir to 5 Ir; C to 1 Ir (×7); H to 1 Ir (×2)"}, "after": {"eV_against_the_top_on_the_structures_mesh": -2.07, "parting_C2–H3_Å": 2.64, "bonded": "Ir to 5 Ir; C to 1 Ir (×8); H to 2 Ir"}}, "at_the_top": {"bonds_to_the_slab_Å": {"Ir1–Ir(s)": [2.65, 2.68, 2.75, 2.78, 2.96], "C2–Ir(s)": [2.39], "H3–Ir(s)": [1.65], "C6–Ir(s)": [2.17], "C9–Ir(s)": [2.12], "C11–Ir(s)": [2.17], "C13–Ir(s)": [2.18], "C15–Ir(s)": [2.11], "C27–Ir(s)": [2.33], "H28–Ir(s)": [1.96]}, "own_bonds_Å": {"C2–C6": 1.49, "Ir1–C7": 2.3, "C6–C7": 1.54, "C7–C9": 1.52, "C9–C11": 1.53, "C6–C13": 1.46, "C11–C13": 1.48, "Ir1–C17": 2.23, "C15–C17": 1.49, "Ir1–C19": 2.23, "C17–C19": 1.41, "C19–C21": 1.52, "C21–C24": 1.54, "Ir1–C27": 2.3, "C15–C27": 1.52, "C24–C27": 1.52, "C27–H28": 1.16}, "bader_charge_e": -0.22, "bader_charges_e": {"Ir1": 0.27, "C2": -0.07, "C6": -0.07, "C7": -0.1, "C9": -0.09, "C11": -0.1, "C13": -0.11, "C15": -0.09, "C17": -0.08, "C19": -0.08, "C21": 0.05, "C24": 0.06, "C27": -0.19}, "work_function_eV": {"clean": 5.53, "with_it": 4.39}, "d_band_centre_of_the_bonded_atoms_when_clean_eV": -2.06, "largest_move_of_a_slab_atom_Å": 0.16, "wavenumbers_cm-1": "833i 45 74 85 115 134 140 160 170 185 204 217 224 267 305 350 361 406 423 437 508 511 528 564 582 587 638 700 743 755 785 789 808 809 842 848 851 890 899 909 926 943 960 976 990 996 1014 1023 1057 1085 1107 1118 1126 1151 1163 1170 1198 1199 1208 1225 1257 1282 1297 1306 1327 1398 1407 1427 1448 2032 2356 2903 2908 2922 2937 2950 2958 2973 2976 3014 3033 3036 3067 3071", "structure_Å": "Ir1 0.00 0.00 0.95; C2 3.59 1.31 2.27; H3 3.39 2.64 1.66; H4 2.82 1.69 2.96; H5 4.58 1.43 2.71; C6 3.32 -0.11 1.87; C7 1.95 -0.81 1.85; H8 1.62 -0.86 2.90; C9 2.32 -2.22 1.41; H10 1.60 -3.00 1.68; C11 3.77 -2.48 1.83; H12 3.95 -3.27 2.56; C13 4.34 -1.13 2.06; H14 5.26 -0.98 2.63; C15 -2.30 0.66 2.13; H16 -3.19 0.94 2.72; C17 -1.06 1.48 2.23; H18 -1.04 2.52 1.89; C19 0.03 0.95 2.97; H20 0.88 1.61 3.12; C21 -0.27 -0.06 4.07; H22 0.65 -0.44 4.53; H23 -0.81 0.48 4.87; C24 -1.13 -1.21 3.52; H25 -0.53 -2.11 3.34; H26 -1.92 -1.49 4.24; C27 -1.77 -0.76 2.21; H28 -2.60 -1.53 1.96; Ir(s) -0.39 1.43 -1.37; Ir(s) 0.17 -1.28 -1.36; Ir(s) 2.02 0.55 -0.73; Ir(s) -2.67 0.94 0.07; Ir(s) -2.01 -1.73 0.10; Ir(s) 3.85 2.31 0.11; Ir(s) 4.42 -0.37 0.02; Ir(s) 2.58 -2.20 -0.69; Ir(s) 4.93 -3.09 0.10"}}, "notes": ["Whatever has over nine atoms other than H is in a wider cell than the rest. Each energy is taken against its own cell's clean slab."], "doubts": ["Some of these results are doubtful; see the notes after them."], "notes_on_the_results": {"doubts": ["Ir(MeCp)(chd)* has a ring that lies on the slab, and holds its Ir by only one carbon, so it's well on the way to splitting.", "Ir(cyclo[C(CH2)CHCHCHCH])(chd)* has a ring that lies on the slab, and holds its Ir by only one carbon, so it's well on the way to splitting.", "Ir(cyclo[C(CH2)CHCHCHCH])(chd)* has a pose 0.12 eV lower in rev-vdW-DF2 that counts as broken, though its Ir–C distance is only 2.75 Å, so its energy depends on where a bond is taken to end."]}, "run_times": ["a search for a fragment's poses with the learned potential PET-MAD (148 atoms): 3,500 s on 16 vCPUs (Intel Xeon).", "a search for a step's saddles with the learned potential PET-MAD (148 atoms): 1,125 s on 16 vCPUs (AMD EPYC).", "rev-vdW-DF2 search for a saddle and its ends in our DFT code, with the learned potential PET-MAD choosing the steps (148 atoms): 2,744 s on 16 vCPUs (AMD EPYC).", "rev-vdW-DF2 relaxation of a slab in our DFT code (120 atoms): 117 s on 16 vCPUs (AMD EPYC).", "rev-vdW-DF2 single point on a slab in our DFT code, with a search for lower electronic states, 3 runs (120 to 148 atoms): 104 to 699 s each on 16 vCPUs (AMD EPYC, Intel Xeon).", "r²SCAN+rVV10 single point on a slab in our DFT code, with a search for lower electronic states, 2 runs (120 to 148 atoms): 310 to 311 s each on 16 vCPUs (AMD EPYC).", "optB88-vdW single point on a slab in our DFT code, with a search for lower electronic states, 2 runs (120 to 148 atoms): 120 to 132 s each on 16 vCPUs (AMD EPYC, Intel Xeon).", "RPBE single point on a slab in our DFT code, with a search for lower electronic states, 2 runs (120 to 148 atoms): 76 to 164 s each on 16 vCPUs (AMD EPYC, Intel Xeon).", "searches for saddles and their ends with a learned potential, and not DFT (148 atoms): 26 s on one shared H100.", "rev-vdW-DF2 force constants of an adsorbate by finite differences in our DFT code, 5 runs (148 atoms): 2,465 to 7,080 s each on 16 vCPUs (Intel Xeon)."]}